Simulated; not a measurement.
{"reaction": "GaEt3(NCMe) → GaEt3 + MeCN", "what": "Loss of NCMe from (acetonitrile)triethylgallium as a neutral molecule, in the gas", "ligands": {"Et": "ethyl", "NCMe": "acetonitrile"}, "about": "Each species is calculated as one uncharged molecule in vacuum, in its lowest form found, whatever its form in a real solid, liquid or vapour. Molecules are chosen to fill series, and some have never been made.", "series": ["Loss of L from GaEt3L as a neutral molecule, in the gas", "Loss of NCMe from Ga(NCMe)Z3 as a neutral molecule, in the gas"], "method": {"program": "The DFT code, in Gaussian basis sets, with all electrons and scalar relativity (X2C).", "structures": "Shapes, conformers and spins were searched with the learned potential OrbMol-v2. The lowest few of each spin were then relaxed in PBE0-D3(BJ), which also gave the harmonic vibrations. That used x2c-TZVPPall on C and H, and the energies' basis on other atoms.", "energies": "Single points on those structures, each with a search for lower electronic states, in x2c-TZVPPall (quadruple zeta from K on) with added diffuse functions, and with no counterpoise correction. Open shells are unrestricted, and so is a singlet where that lowers it. Each species has the spin that is lowest in ωB97M-V, which is the main method. ωB97M(2) is a double hybrid.", "CCSD(T)": "On restricted Hartree–Fock orbitals, in x2c-TZVPPall, plus MP2's change on going to x2c-QZVPPall with added diffuse functions. Hf to Hg instead have cc-pwCVTZ-PP and cc-pwCVQZ-PP, with core potentials. The valence is correlated, with any shells just under it, and the rest is frozen. It isn't extrapolated to a complete basis.", "thermal_terms": "An ideal gas at 1 bar, of rigid rotors with PBE0-D3(BJ)'s unscaled harmonic vibrations. The entropy of modes under about 100 cm⁻¹ is damped by Grimme's formula. Only one conformer counts, so entropies and free energies of floppy molecules are rough. All the methods share these terms, and the spin–orbit shift.", "charges_and_bond_orders": "Intrinsic charges and spin populations come from the DFT code's own form of intrinsic atomic orbitals, and bond orders are Wiberg–Mayer indices in similar orbitals.", "spin_orbit_coupling": "Only degenerate radicals' first-order lowering is counted, from their PBE0 orbitals, or for a free atom from the DFT code's built-in PBE atom."}, "check_against_measurements": "On 25 measured binding enthalpies of neutral ligands (mostly CO on transition metals, and amines and ethers on group 13), ωB97M-V is off by a mean of 13 kJ/mol (12%), and misses the marks that were set beforehand. Its changes between like molecules are 52% off, and 23 of the 27 clear ones have the right sign. The other methods' mean errors are PBE0-D3(BJ) 14% (a miss), r²SCAN-D4 17% (a miss), ωB97M(2) 27% (a miss), CCSD(T) 9.9% on 18. CCSD(T)'s leaves out 2 cases with a free Cu atom or opposed spins, withheld by a rule made after this check showed that such values can be far off.", "check_of_the_search": "Of 139 random reactions that were searched again, with 2.5 times the effort and other random starts, 0 of 263 species and 2 of 32 saddles came out over 4 kJ/mol lower. The largest fall in a barrier was 41 kJ/mol (13%). The reaction enthalpies moved by a mean of 0.1 kJ/mol (0.04%). That leaves out 1 whose repeat hadn't ended.", "products_less_reactants": {"enthalpy_at_298_K_kJ_per_mol": {"ωB97M-V": 44.5, "PBE0-D3(BJ)": 43.6, "r²SCAN-D4": 47.1, "ωB97M(2)": 46.7, "CCSD(T)": 46.4}, "agreement": "The 5 values agree on its sign. They span 3 kJ/mol, or 8% of ωB97M-V's.", "its_parts_kJ_per_mol": {"ωB97M-V electronic energy": 50.2, "spin–orbit shift": 0.0, "PBE0-D3(BJ) zero-point energy": -4.3, "heating to 298 K": -1.4}, "PBE0-D3(BJ)_entropy_at_298_K_J_per_mol_K": 134, "ωB97M-V_Gibbs_energy_at_1_bar_kJ_per_mol": {"298 K": 5, "500 K": -25, "700 K": -54}, "D3(BJ)_dispersion's_part_of_PBE0's_value_kJ_per_mol": 12.0}, "the_broken_bond_in_PBE0-D3(BJ)": {"ligand": "NCMe", "distances_Å": {"Ga–N": 2.229}, "bond_order": 0.37, "relaxed_force_constant_N_per_m": 36, "ligand's_intrinsic_charge_e": 0.2, "ligand's_Bader_charge_e": 0.05, "electronic_energy_to_part_the_unrelaxed_fragments_kJ_per_mol": 60, "their_relaxation_afterwards_kJ_per_mol": {"the rest": -11, "the ligand": 0}}, "ceilings_on_the_rate": {"method": "A rough ceiling, as no path was searched: the equilibrium constant, times the rate at which the two products would rejoin if every collision of hard spheres 5 Å across did so, and at most kT/h. A barrier to rejoining, a change of spin or the need to line up makes the real rate lower, perhaps by powers of ten. It's the forward rate alone, in the high-pressure limit, so a small molecule at a reactor's pressure can be far slower, and a surface far faster. The rates aren't checked against measurements, and an error of 10 kJ/mol changes one 8-fold at 300 °C. The methods share their entropies, whose error can be tenfold too, and isn't in the spread.", "200 °C": {"log10_of_the_rate_per_s": {"ωB97M-V": 12.1, "PBE0-D3(BJ)": 12.2, "r²SCAN-D4": 11.9, "ωB97M(2)": 11.9, "CCSD(T)": 11.9}, "spread_across_methods_in_powers_of_ten": 0.4, "in_ωB97M-V": {"set_by": "the products' parting", "ΔH_kJ_per_mol": 42, "log10_of_the_prefactor_of_exp(−ΔH/RT)_per_s": 16.8}}, "300 °C": {"log10_of_the_rate_per_s": {"ωB97M-V": 13.0, "PBE0-D3(BJ)": 13.1, "r²SCAN-D4": 12.8, "ωB97M(2)": 12.8, "CCSD(T)": 12.8}, "spread_across_methods_in_powers_of_ten": 0.3, "at the cap that kT/h sets": ["PBE0-D3(BJ)"], "in_ωB97M-V": {"set_by": "the products' parting", "ΔH_kJ_per_mol": 40, "log10_of_the_prefactor_of_exp(−ΔH/RT)_per_s": 16.7}}, "400 °C": "In every method it's at the cap that kT/h sets, 10^13.1 per s, so the energies don't limit it."}, "species": [{"species": "GaEt3(NCMe)", "name": "(acetonitrile)triethylgallium", "formula": "C8H18GaN", "spin": "singlet", "starts_relaxed": {"by the learned potential": 56, "by DFT, until clearly higher": 3}, "in_PBE0-D3(BJ)": {"bonds_to_the_centre": [{"ligand": "Et", "count": 3, "distances_Å": {"Ga–C": 1.987}, "bond_order": 0.83, "relaxed_force_constant_N_per_m": 208, "ligand's_intrinsic_charge_e": -0.33}, {"ligand": "NCMe", "count": 1, "distances_Å": {"Ga–N": 2.229}, "bond_order": 0.37, "relaxed_force_constant_N_per_m": 36, "ligand's_intrinsic_charge_e": 0.2}], "angles_degrees": {"C–Ga–C": [119], "C–Ga–N": [96, 97]}, "centre's_charge_e": {"intrinsic": 0.78, "Bader": 1.35}, "dipole_moment_D": 6.54, "highest_filled_level_eV": -6.07, "orbital_gap_eV": 5.34, "zero_point_energy_kJ_per_mol": 631.1, "entropy_at_298_K_J_per_mol_K": 550, "strongest_harmonic_infrared_bands_[cm⁻¹,km/mol]": [[542, 75], [654, 56], [3017, 223], [3074, 163], [3097, 159]], "atoms_Å": "Ga 0.000 0.000 0.000; C 1.263 1.561 -2.178; C 0.084 1.573 -1.212; H 2.218 1.532 -1.645; H 1.287 2.441 -2.830; H 1.242 0.680 -2.826; H 0.099 2.483 -0.604; H -0.856 1.611 -1.773; C 0.760 -2.835 0.382; C 0.573 -1.771 -0.693; H -0.165 -3.010 0.937; H 1.079 -3.800 -0.026; H 1.513 -2.534 1.117; H 1.496 -1.642 -1.267; H -0.178 -2.102 -1.419; C -1.347 1.439 2.207; C -1.220 0.062 1.567; H -0.378 1.810 2.556; H -2.021 1.446 3.070; H -1.726 2.177 1.496; H -0.883 -0.673 2.305; H -2.205 -0.288 1.236; C 4.072 0.998 2.373; C 2.847 0.692 1.672; N 1.876 0.450 1.116; H 4.543 0.076 2.712; H 4.755 1.526 1.707; H 3.855 1.628 3.236"}}, {"species": "GaEt3", "name": "triethylgallium (TEGa)", "formula": "C6H15Ga", "spin": "singlet", "starts_relaxed": {"by the learned potential": 32, "by DFT, until clearly higher": 3}, "in_PBE0-D3(BJ)": {"bonds_to_the_centre": [{"ligand": "Et", "count": 3, "distances_Å": {"Ga–C": 1.974}, "bond_order": 0.86, "relaxed_force_constant_N_per_m": 217, "ligand's_intrinsic_charge_e": -0.29}], "angles_degrees": {"C–Ga–C": [120]}, "centre's_charge_e": {"intrinsic": 0.88, "Bader": 1.28}, "dipole_moment_D": 0.02, "highest_filled_level_eV": -6.82, "orbital_gap_eV": 6.27, "zero_point_energy_kJ_per_mol": 507.6, "entropy_at_298_K_J_per_mol_K": 442, "strongest_harmonic_infrared_bands_[cm⁻¹,km/mol]": [[552, 59], [561, 51], [3028, 222], [3091, 105], [3107, 108]], "atoms_Å": "Ga 0.000 0.000 0.000; C 2.707 -1.187 0.289; C 1.537 -1.037 -0.676; H 3.120 -0.216 0.574; H 2.404 -1.682 1.215; H 3.526 -1.773 -0.138; H 1.160 -2.021 -0.981; H 1.864 -0.566 -1.610; C -1.190 1.542 2.240; C 0.019 0.703 1.844; H -1.132 1.892 3.275; H -2.121 0.979 2.142; H -1.291 2.427 1.607; H 0.126 -0.157 2.516; H 0.945 1.273 1.975; C -1.428 -0.180 -2.598; C -1.562 0.319 -1.164; H -1.241 -1.256 -2.635; H -2.328 0.012 -3.190; H -0.595 0.302 -3.115; H -2.427 -0.145 -0.675; H -1.778 1.393 -1.146"}}, {"species": "MeCN", "name": "acetonitrile", "formula": "C2H3N", "smiles": "CC#N", "spin": "singlet"}], "run_times": ["search over shapes, conformers and spins, with the learned potential OrbMol-v2, 3 runs (6 to 28 atoms): 12 to 179 s each on 4 vCPUs (AMD EPYC, Intel Xeon).", "PBE0-D3(BJ) relaxations and vibrations, in the DFT code (28 atoms): 280 s on 16 vCPUs (AMD EPYC).", "single points in four functionals, with PBE0's charges and bond orders, in the DFT code (28 atoms): 135 s on 16 vCPUs (AMD EPYC).", "PBE0-D3(BJ) relaxations and vibrations, in the DFT code (22 atoms): 119 s on 8 vCPUs (AMD EPYC).", "single points in four functionals, with PBE0's charges and bond orders, in the DFT code (22 atoms): 74 s on 8 vCPUs (AMD EPYC).", "PBE0-D3(BJ) relaxations and vibrations, in the DFT code (6 atoms): 22 s on 4 vCPUs (AMD EPYC).", "single points in four functionals, with PBE0's charges and bond orders, in the DFT code (6 atoms): 14 s on 4 vCPUs (AMD EPYC).", "CCSD(T) in a triple-zeta basis, and MP2 in a quadruple-zeta one, in the DFT code (28 atoms): 33 s on one H200.", "CCSD(T) in a triple-zeta basis, and MP2 in a quadruple-zeta one, in the DFT code (22 atoms): 157 s on 32 vCPUs (AMD EPYC).", "CCSD(T) in a triple-zeta basis, and MP2 in a quadruple-zeta one, in the DFT code (6 atoms): 6 s on 4 vCPUs (AMD EPYC).", "PBE0-D3(BJ) single points of the two unrelaxed fragments, in the DFT code (22 atoms): 11 s on 8 vCPUs (AMD EPYC)."]}